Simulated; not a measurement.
{"formula": "PbO", "space_group": "Pbcm", "property": "shifts of the vibrations at Γ with pressure", "method": {"name": "harmonic modes at Γ, from force constants by displacements in r²SCAN+rVV10, in cells with 2% less and more volume, with the shape and atoms relaxed", "program": "The DFT code, with our own scripts for the modes and their slopes", "known_error": "In our tests on 14 insulators without moments, half of 62 measured slopes, all under 10 cm⁻¹ per GPa, were met within 0.4, and nine in ten within 1.1."}, "notes": ["A Grüneisen parameter is −d ln ν/d ln V, and a slope is that times the frequency over the bulk modulus, both at zero pressure and 0 K.", "In our tests, two codes' Grüneisen parameters differed by up to 0.15 for lines above 170 cm⁻¹, and mostly by up to 0.4 for those from 90 to 150, and none under 90 was compared. For a line near 90 cm⁻¹ that pressure softens fast, they were −5.9 and −4.4.", "Polar modes are taken at their transverse frequencies.", "The vibrations are calculated without spin–orbit coupling, which can shift them with such heavy atoms.", "The remaining notes are on the crystal's structure and ground state.", "The crystal's relaxation began in space group Pca2_1 with 8 atoms in the primitive cell, and ended within 0.03 Å of the higher symmetry of space group Pbcm.", "The gap in r²SCAN+rVV10 is typically 20 to 30% too narrow, by our tests.", "With spin–orbit coupling a gap in r²SCAN+rVV10 is usually too narrow, so it needn't be nearer the real one than the gap without."], "caution": "Some of these results are doubtful; see the notes after them.", "structure": {"cell": {"a": 5.93, "b": 5.508, "c": 4.706}, "sites": [["Pb", "4d", 0.2298, 0.0109, 0.25], ["O", "4d", 0.1329, 0.407, 0.25]], "relaxed_in": "r²SCAN+rVV10", "starting_structure": "a calculated one from the Materials Project"}, "values": {"highest_mode_slope_cm-1_per_GPa": -8.5, "highest_mode_gruneisen_parameter": -0.48, "least_gruneisen_parameter_of_modes_from_50_cm-1": -0.48, "modes": [{"frequency_cm-1": 57, "symmetry": "B2g", "allowed_in": "Raman", "gruneisen_parameter": 1.0, "slope_cm-1_per_GPa": 2.2, "kinetic_energy_and_motion": "Pb 100%"}, {"frequency_cm-1": 60, "symmetry": "B2u", "allowed_in": "infrared", "gruneisen_parameter": 0.8, "slope_cm-1_per_GPa": 1.9, "kinetic_energy_and_motion": "Pb 91%"}, {"frequency_cm-1": 67, "symmetry": "Au", "allowed_in": "neither Raman nor infrared", "gruneisen_parameter": 1.0, "slope_cm-1_per_GPa": 2.6, "kinetic_energy_and_motion": "Pb 100%"}, {"frequency_cm-1": 72, "symmetry": "B1g", "allowed_in": "Raman", "gruneisen_parameter": 0.1, "slope_cm-1_per_GPa": 0.3, "kinetic_energy_and_motion": "Pb 96%"}, {"frequency_cm-1": 74, "symmetry": "B1u", "allowed_in": "infrared", "gruneisen_parameter": 3.9, "slope_cm-1_per_GPa": 11.4, "kinetic_energy_and_motion": "O 93%; stretches Pb–O"}, {"frequency_cm-1": 89, "symmetry": "B3g", "allowed_in": "Raman", "gruneisen_parameter": 0.9, "slope_cm-1_per_GPa": 3.2, "kinetic_energy_and_motion": "Pb 100%"}, {"frequency_cm-1": 90, "symmetry": "Ag", "allowed_in": "Raman", "gruneisen_parameter": 0.3, "slope_cm-1_per_GPa": 1.1, "kinetic_energy_and_motion": "Pb 98%"}, {"frequency_cm-1": 104, "symmetry": "B1g", "allowed_in": "Raman", "gruneisen_parameter": 0.1, "slope_cm-1_per_GPa": 0.6, "kinetic_energy_and_motion": "Pb 97%"}, {"frequency_cm-1": 129, "symmetry": "B3u", "allowed_in": "infrared", "gruneisen_parameter": 0.2, "slope_cm-1_per_GPa": 1.0, "kinetic_energy_and_motion": "Pb 100%"}, {"frequency_cm-1": 147, "symmetry": "Ag", "allowed_in": "Raman", "gruneisen_parameter": 0.3, "slope_cm-1_per_GPa": 1.7, "kinetic_energy_and_motion": "Pb 99%"}, {"frequency_cm-1": 233, "symmetry": "B2g", "allowed_in": "Raman", "gruneisen_parameter": 0.73, "slope_cm-1_per_GPa": 6.9, "kinetic_energy_and_motion": "O 100%; stretches Pb–O"}, {"frequency_cm-1": 292, "symmetry": "B2u", "allowed_in": "infrared", "gruneisen_parameter": -0.11, "slope_cm-1_per_GPa": -1.3, "kinetic_energy_and_motion": "O 88%"}, {"frequency_cm-1": 296, "symmetry": "Au", "allowed_in": "neither Raman nor infrared", "gruneisen_parameter": 0.03, "slope_cm-1_per_GPa": 0.4, "kinetic_energy_and_motion": "O 100%; stretches Pb–O"}, {"frequency_cm-1": 300, "symmetry": "Ag", "allowed_in": "Raman", "gruneisen_parameter": 0.1, "slope_cm-1_per_GPa": 1.2, "kinetic_energy_and_motion": "O 99%"}, {"frequency_cm-1": 329, "symmetry": "B1g", "allowed_in": "Raman", "gruneisen_parameter": 0.26, "slope_cm-1_per_GPa": 3.5, "kinetic_energy_and_motion": "O 96%"}, {"frequency_cm-1": 359, "symmetry": "B2u", "allowed_in": "infrared", "gruneisen_parameter": 0.03, "slope_cm-1_per_GPa": 0.4, "kinetic_energy_and_motion": "O 96%; stretches Pb–O"}, {"frequency_cm-1": 363, "symmetry": "B3g", "allowed_in": "Raman", "gruneisen_parameter": 0.32, "slope_cm-1_per_GPa": 4.6, "kinetic_energy_and_motion": "O 100%; stretches Pb–O"}, {"frequency_cm-1": 363, "symmetry": "B3u", "allowed_in": "infrared", "gruneisen_parameter": 0.21, "slope_cm-1_per_GPa": 3.1, "kinetic_energy_and_motion": "O 98%"}, {"frequency_cm-1": 401, "symmetry": "Ag", "allowed_in": "Raman", "gruneisen_parameter": 0.12, "slope_cm-1_per_GPa": 1.9, "kinetic_energy_and_motion": "O 98%; stretches Pb–O"}, {"frequency_cm-1": 432, "symmetry": "B1g", "allowed_in": "Raman", "gruneisen_parameter": -0.26, "slope_cm-1_per_GPa": -4.5, "kinetic_energy_and_motion": "O 97%; stretches Pb–O"}, {"frequency_cm-1": 443, "symmetry": "B3u", "allowed_in": "infrared", "gruneisen_parameter": -0.48, "slope_cm-1_per_GPa": -8.5, "kinetic_energy_and_motion": "O 94%; stretches Pb–O"}], "bulk_modulus_GPa": 25, "percent_change_of_axes_for_1_percent_of_volume": {"a": 0.58, "b": 0.39, "c": 0.04}}, "measured": ["Measured: bulk modulus 22.7 GPa (massicot, single crystal, isothermal, single-crystal XRD compression).", "Measured: bulk modulus 23 GPa (massicot, compression)."], "ground_state": {"method": "r²SCAN+rVV10", "program": "dft", "energy_above_hull_meV_per_atom": 0, "magnetic_order": "none"}, "notes_on_the_results": {"notes": ["In its harmonic spectrum, by frozen waves, a mode at Γ or on the zone's boundary is too soft, beside the calculation's noise, to be sure of its frequency or that it's real."]}, "run_times": {"this_property": ["r²SCAN+rVV10 relaxation in a fixed cell, 6 runs (8 atoms, 240 k-points): from 7 s (1 step) to 12 s (4 steps) on 16 vCPUs (AMD EPYC), summing to 58 s.", "r²SCAN+rVV10 finite-difference Γ-point phonons with their ground state, 3 runs (8 atoms, 96 k-points): 32 to 38 s each on 16 vCPUs (AMD EPYC), summing to 1.7 min.", "Together these used 43 vCPU-minutes."]}}